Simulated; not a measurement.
{"formula": "Sr2(HF)2(HF2)2(PF6)F", "space_group": "P4_122", "property": "relaxed structure and formation energy", "method": {"name": "r²SCAN", "program": "dft", "known_error": "On oxides and halides in our tests, it missed measured formation enthalpies by 0.07 eV per atom and volumes by 1% on average. Its competing phases and elements may have used any of our builds. Put on one zero, their energies agreed within 0.13 meV per atom in nine of ten, but about one magnetic run in fifty ended in another state."}, "notes": ["The hull is built from a list of measured and predicted phases of these elements, in the same method. Most of those were relaxed by a learned potential and then loosely by DFT, which in a few left the potential's cell as it was.", "The formation energy leaves out zero-point energy, which matters with so much hydrogen.", "A label such as H1 counts that element's sites, in the structure's order.", "Our list of phases has no other structure of this formula, so none was compared.", "The gap of a halide in r²SCAN is typically 25 to 35% too narrow, by our tests."], "values": {"formation_energy_eV_per_atom": -2.826, "energy_above_hull_meV_per_atom": 0, "cohesive_energy_eV_per_atom": 4.21, "band_gap_eV": 8.55, "gap_is_direct": true, "least_direct_gap_eV": 8.55, "density_g_per_cm3": 3.12, "volume_Å3_per_atom": 12.17, "magnetic_order": "none", "dimensions_of_bonding": 3, "is_polar": false, "nearest_neighbours_Å": {"H–F": 0.98, "P–F": 1.61, "Sr–F": 2.44}, "neighbours": {"Sr": "9 F at 2.44 to 2.78 Å", "P": "6 F (2 at 1.61 and 4 at 1.62 Å)", "H1": "2 F at 1.11 and 1.16 Å (179° apart)", "H2": "1 F at 0.98 Å, facing 1 F at 1.41 Å (F–H···F 179°)", "F1": "2 H at 1.41 Å (bonded to other atoms) and 2 Sr at 2.55 Å (Sr–F–Sr 99°)", "F2, F4 and F5": "1 P at 1.61 to 1.62 Å and 1 Sr at 2.62 to 2.78 Å", "F3 and F6": "1 H at 1.11 to 1.16 Å and 2 Sr at 2.44 to 2.51 Å (Sr–F–Sr 102 to 111°)", "F7": "1 H at 0.98 Å and 1 Sr at 2.45 Å"}, "shortest_distances_of_other_pairs_Å": {"Sr–Sr": 3.87}, "lowest_mixture_of_other_formulas": [{"formula": "Sr(PF6)F", "space_group": "P-1", "share_of_atoms": 0.45, "formation_energy_eV_per_atom": -3.327, "structure_is_by_analogy": true}, {"formula": "SrH6F8", "space_group": "P-62c", "share_of_atoms": 0.375, "formation_energy_eV_per_atom": -2.197, "structure_is_from": "OQMD"}, {"formula": "Sr(HF2)2", "space_group": "Fddd", "share_of_atoms": 0.175, "formation_energy_eV_per_atom": -2.805, "structure_is_by_analogy": true}], "energy_above_that_mixture_meV_per_atom": -14}, "measured": ["Measured at an unlisted temperature: a = 7.370 Å and c = 17.937 Å (Tramšek et al., Journal of Fluorine Chemistry 126, 1088, 2005; COD 1535560). The relaxed volume is 0.1% smaller. In the measured cell, the relaxed fractional coordinates put every atom but H within 0.06 Å of its measured place, and every H within 0.21 Å. A measured place of H is often rough, above all where it was found with X-rays, which hardly see H and put it too near the atom that it is bonded to.", "Measured: volume 12.18 Å³/atom (diffraction)."], "structure": {"cell": {"a": 7.371, "c": 17.915}, "sites": [["Sr", "8d", 0.2574, 0.2613, 0.041], ["P", "4a", 0, 0.7711, 0], ["H", "8d", 0.1115, 0.3613, 0.8734], ["H", "8d", 0.3848, 0.4662, 0.1933], ["F", "4b", 0.5, 0.487, 0], ["F", "8d", 0.0508, 0.2276, 0.5878], ["F", "8d", 0.0635, 0.2894, 0.9274], ["F", "8d", 0.0722, 0.1508, 0.2645], ["F", "8d", 0.1508, 0.3826, 0.4849], ["F", "8d", 0.1602, 0.4313, 0.8223], ["F", "8d", 0.2937, 0.4435, 0.1543]], "relaxed_in": "r²SCAN", "before_relaxation": {"source": "a measured one from the Crystallography Open Database", "space_group": "P4_122", "cell": {"a": 7.37, "c": 17.937}, "sites": [["Sr", "8d", 0.2576, 0.2622, 0.0406], ["P", "4a", 0, 0.7745, 0], ["H", "8d", 0.104, 0.378, 0.8686], ["H", "8d", 0.37, 0.46, 0.1836], ["F", "4b", 0.5, 0.4876, 0], ["F", "8d", 0.0559, 0.2236, 0.5865], ["F", "8d", 0.0626, 0.2933, 0.9276], ["F", "8d", 0.0691, 0.1486, 0.2658], ["F", "8d", 0.1492, 0.3776, 0.4836], ["F", "8d", 0.16, 0.4331, 0.822], ["F", "8d", 0.2918, 0.444, 0.1537]]}}, "notes_on_the_results": {"notes": ["DFT reaches this structure both by itself and after a learned potential has taken the relaxation's first steps. No distortion of lower symmetry was looked for, except any that an order of spins or orbitals brings, so the crystal may be unstable against one.", "Through its 9 F, Sr shares a face with 1 Sr, an edge with 1 Sr, and corners with 3 P. Through its 6 F, P shares corners with 6 Sr.", "The formation energy is relative to fcc Sr (ferromagnetic in r²SCAN, unlike the real metal; the moments lower that metal by about 8 meV per Sr atom), black P (measured enthalpies usually start from red P or else from white P, which lies higher), H₂ molecules and F₂ molecules.", "The relaxed crystal is itself among the listed phases, and the Materials Project or the COD lists a sample in its space group.", "No moments survive from a start with parallel spins.", "The band gap is direct, at Γ."]}, "run_times": {"relaxation_and_ground_state": ["The learned potential PET-MAD, first guess at the structure, which DFT may not use (80 atoms): 21 s on 4 vCPUs (Intel Xeon).", "r²SCAN single point, 3 runs (80 atoms): from 23 s (18 k-points, spin-polarised) to 28 s (75 k-points) on 16 vCPUs (AMD EPYC), summing to 75 s.", "r²SCAN relaxation, 2 runs (80 atoms): 19 s (8 k-points, 7 steps) and 27 s (18 k-points, 5 steps) on 16 vCPUs (AMD EPYC).", "r²SCAN single point with band energies, 2 runs (80 atoms, 18 k-points): 17 s (bands at 3 k-points) and 27 s (bands at 15 k-points) on 16 vCPUs (AMD EPYC).", "Together these used 45 vCPU-minutes."]}}